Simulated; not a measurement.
{"formula": "Na2SrCoO4", "space_group": "I-4", "property": "effective masses", "method": {"name": "r²SCAN+U without spin–orbit coupling or phonons, as the bare bands' conductivity masses, averaged over each edge's carriers at 300 K", "program": "The DFT code and BoltzTraP2 26.3.1"}, "notes": ["A carrier's mass is the harmonic mean over directions.", "The distance to the next band is the least at one k-point, among the states within 0.1 eV of the edge.", "The moments are held in their order, which a real crystal may have lost at 300 K. Another order, even of nearly the same energy, can halve or double a heavy mass.", "Values are capped at 50 mₑ. A heavier mass is only rough, and the interpolation's noise can make it far too light.", "The magnetic cell is 4 times as large as the crystal's primitive cell. That folds the bands, so the next band can be the same one, brought from another wavevector.", "These masses can depend strongly on the U, and with the same U two codes differed by a quarter in one of our tests. Real carriers in such a crystal may hop as small polarons, which are left out.", "The remaining notes are on the crystal's structure and ground state.", "In our tests on oxides, the gap in r²SCAN with a U missed measured ones by 0.5 eV on average, and was about as often too wide as too narrow.", "r²SCAN+U can choose the wrong magnetic order, or give one to a crystal that really has none."], "caution": "Some of these results are doubtful; see the notes after them.", "structure": {"cell": {"a": 5.674, "c": 6.633}, "sites": [["Na", "2a", 0, 0, 0], ["Na", "2c", 0, 0.5, 0.25], ["Sr", "2b", 0, 0, 0.5], ["Co", "2d", 0, 0.5, 0.75], ["O", "8g", 0.2025, 0.2662, 0.795]], "relaxed_in": "r²SCAN+U (U = 2.3 eV on Co)", "starting_structure": "a calculated one from the Alexandria database"}, "values": {"electron_mass_mₑ": 29, "electron_masses_by_direction_mₑ": {"in the ab plane": 30, "along c": 26}, "electron_density_of_states_mass_mₑ": 12, "effective_density_of_conduction_states_at_300_K_per_cm3": 9.8e+20, "distance_to_the_next_conduction_band_of_its_spin_eV": 0.0, "hole_mass_mₑ": 19, "hole_masses_by_direction_mₑ": {"in the ab plane": 13, "along c": "over 50"}, "hole_density_of_states_mass_mₑ": 16, "effective_density_of_valence_states_at_300_K_per_cm3": 1.6e+21, "distance_to_the_next_valence_band_of_its_spin_eV": 0.0}, "ground_state": {"method": "r²SCAN+U", "program": "dft", "energy_above_hull_meV_per_atom": 54, "magnetic_order": "antiferromagnetic"}, "notes_on_the_results": {"notes": ["Holes: 12.8 mₑ in the ab plane and 280 along c, with a harmonic mean of 18.8. Their density-of-states mass, with all bands and valleys, is 16.3 mₑ. Two bands of one spin meet at the edge, to within 5 meV.", "The gap of these bands, 1.38 eV, is well under HSE06's, 2.69, but HSE06 can overstate the gaps of such compounds, so either may be the nearer."], "on_the_method": {"known_error": "We have no test on magnets or on bands as narrow as its electrons' and holes', whose masses depend strongly on the functional and the U, and whose real carriers often hop as small polarons."}}, "run_times": {"this_property": ["r²SCAN+U single point with band energies, 4 runs (32 atoms, 128 k-points, spin-polarised): from 57 s (bands at 21 k-points) to 8.0 min (bands at 320 k-points) on 16 vCPUs (Intel Xeon), summing to 18 min.", "BoltzTraP2, band interpolation and Boltzmann transport (32 atoms, 20 bands, 75 irreducible k-points): 4 s on 4 vCPUs (AMD EPYC).", "Together these used 4.7 vCPU-hours."]}}